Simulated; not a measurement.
{"material": "amorphous Al₅₁Zr₂₈Sr₂₁ oxide", "family": "amorphous high-κ oxides", "design": {"base": "Al", "second": "Zr", "second_percent": 28, "third": "Sr", "third_percent": 21, "fourth": null, "fourth_percent": 0, "nitrogen": 0}, "nominal_atomic_percent": {"Al": 20.12, "O": 60.55, "Sr": 8.28, "Zr": 11.05}, "method": "One cell of this glass, which learned potentials quenched from the melt and DFT then relaxed. One cell's values scatter about the glass's. Springs kept the hot anions from pairing. So fast a quench leaves more disorder than a real glass has, and the composition may really crystallise or unmix. VASP then calculated the cells in r²SCAN+rVV10 at one k-point, without spin. A cell counts as relaxed if no force is over 0.15 eV/Å. A learned potential proposes how the ions follow a strain or a field, and directions in which it slides are pinned. That can leave one cell's modulus a fifth too high. The moduli are Voigt's averages, an upper bound. Neighbours are counted within 1.32 times the cation's usual distance to its three nearest anions, and their means are over the cations. The mean bond length averages each kind of bond's median. The formation energy is from the elements' crystals and molecules, whose runs had their own cutoff and k-meshes, with no correction. The electrons' responses are plain r²SCAN's. The spectrum is of independent electrons on a finer mesh, with the empty bands raised by HSE06's shift. Tauc's line is fitted where α is 30,000 to 200,000 per cm, and no gap is given where it ends well below the cells' lowest transitions. The index is at 633 nm, from ε∞ in a finite field, with that spectrum's dispersion.", "check_against_measurements": {"summary": "Against measurements on dense films and bulk glasses of oxides and oxynitrides, this method's mean error, and its root-mean-square error in a change, were: density 1% low and 5% (45 cases); Young's modulus 18% low and 21% (29 cases); index 1% high and 3% (34 cases); dielectric constant κ 3% low and 37% (76 cases); Tauc gap 13% low and 23% (31 cases, and 1 with no value). Over amorphous materials of all sorts, they were 1% high and 2% for 50 bond lengths, and 1% high and 13% for 53 coordination numbers. No formation energy or thermal conductivity was compared.", "properties": {"density": {"bar": "met", "least_change_taken_as_resolved": "12%"}, "Young's modulus": {"bar": "missed, with an error in a change of 21% (23% among films), against a bar of 11% and 64% for predicting no change", "least_change_taken_as_resolved": "26%"}, "refractive index": {"bar": "missed, with an error in a change of 4.1% among films, against a bar of 3.5% and 19% for predicting no change", "least_change_taken_as_resolved": "7%"}, "dielectric constant κ": {"bar": "missed, with an error in a change of 37% (45% among films), against a bar of 15% and 90% for predicting no change", "least_change_taken_as_resolved": "57%"}, "Tauc gap": {"bar": "missed, with an error in a change of 23%, against a bar of 9% and 39% for predicting no change", "least_change_taken_as_resolved": "26%"}, "mean bond length": {"bar": "missed, with an error in a change of 2.7% among films, against a bar of 2% and 22% for predicting no change", "least_change_taken_as_resolved": "4%"}, "mean coordination number": {"bar": "missed, with an error in a change of 13% (15% among films), against a bar of 10% and 69% for predicting no change", "least_change_taken_as_resolved": "17%"}}}, "atoms_in_the_cell": {"Al": 20, "O": 60, "Sr": 8, "Zr": 11}, "density_g_per_cm3": 4.004, "youngs_modulus_gpa": 90.716, "mean_coordination": 5.231, "mean_bond_length_angstrom": 2.092, "formation_energy_ev_per_atom": -3.344, "static_dielectric_constant": 11.649, "refractive_index": 1.813, "tauc_gap_ev": 5.545, "bulk_modulus_gpa": 77.033, "shear_modulus_gpa": 34.791, "electronic_dielectric_constant": 3.208, "hse06_gap_between_levels_at_gamma_ev": 5.457, "failures": [], "structure_from_the_learned_potential": {"cubic_cell_side_angstrom": 11.03, "positions_angstrom": {"Al": [[4.563, 6.635, 7.603], [3.409, 9.81, 8.496], [9.71, 7.977, 9.757], [4.968, 1.727, 0.832], [8.114, 2.151, 9.33], [5.035, 9.637, 0.843], [6.075, 4.558, 3.728], [7.74, 10.358, 5.808], [3.876, 7.677, 10.165], [7.785, 0.63, 0.501], [0.25, 4.921, 2.367], [1.169, 6.481, 0.047], [2.567, 10.983, 10.861], [10.339, 7.742, 1.869], [4.333, 9.624, 3.846], [2.074, 1.71, 8.049], [7.036, 10.028, 2.935], [2.213, 0.684, 5.013], [10.314, 3.485, 8.233], [10.535, 10.31, 0.588]], "O": [[6.046, 9.07, 10.484], [3.022, 6.473, 6.766], [3.538, 1.873, 4.839], [10.846, 6.57, 9.901], [1.107, 4.263, 3.756], [10.348, 6.338, 2.874], [2.316, 0.24, 9.104], [1.364, 4.986, 0.969], [7.976, 0.225, 2.232], [10.437, 9.515, 2.248], [7.045, 0.911, 5.701], [3.508, 9.479, 10.528], [9.65, 0.763, 0.406], [0.617, 2.361, 8.778], [4.461, 8.138, 8.542], [9.048, 7.774, 0.686], [3.731, 9.607, 2.165], [7.948, 7.894, 9.389], [5.845, 0.222, 0.653], [4.726, 8.194, 4.768], [0.958, 7.807, 1.176], [1.195, 10.7, 0.839], [9.185, 1.845, 7.871], [4.877, 10.757, 8.27], [6.983, 9.212, 6.863], [9.085, 4.294, 7.105], [0.539, 9.258, 4.725], [5.642, 10.747, 3.805], [2.377, 6.81, 9.811], [5.158, 2.144, 2.533], [3.248, 1.309, 0.644], [2.309, 7.857, 3.572], [10.365, 8.063, 7.919], [7.402, 5.566, 10.891], [10.387, 9.527, 10.102], [9.373, 2.656, 4.894], [4.907, 5.383, 8.778], [3.011, 10.147, 4.856], [6.482, 6.264, 3.776], [6.428, 3.414, 5.086], [9.35, 3.516, 9.797], [3.39, 2.833, 7.864], [8.724, 7.048, 5.6], [6.316, 8.788, 1.934], [0.534, 4.818, 7.709], [1.347, 0.6, 3.469], [0.658, 7.01, 5.992], [2.161, 9.036, 7.466], [10.041, 3.823, 1.698], [6.805, 2.987, 8.364], [7.808, 9.331, 4.346], [7.695, 0.316, 9.593], [9.456, 10.368, 6.153], [7.132, 4.085, 2.427], [4.306, 4.553, 3.713], [1.484, 1.069, 6.525], [6.032, 6.471, 6.703], [7.473, 2.323, 0.066], [4.868, 3.144, 10.853], [4.864, 7.094, 0.415]], "Sr": [[10.16, 5.052, 5.077], [10.738, 10.943, 8.141], [2.709, 4.213, 5.693], [2.818, 2.993, 2.533], [7.632, 5.632, 8.398], [9.929, 0.648, 3.746], [0.282, 2.542, 0.099], [4.192, 6.72, 2.671]], "Zr": [[8.214, 4.028, 0.868], [2.346, 8.186, 5.561], [6.73, 7.541, 5.221], [4.932, 3.452, 8.975], [1.512, 9.574, 2.782], [0.999, 6.68, 8.063], [8.096, 2.679, 6.28], [6.544, 9.869, 8.747], [10.106, 8.405, 5.916], [7.062, 7.485, 0.265], [5.458, 1.703, 4.39]]}}, "structure_relaxed_by_dft": {"cubic_cell_side_angstrom": 10.994, "positions_angstrom": {"Al": [[4.552, 6.621, 7.561], [3.393, 9.771, 8.494], [9.677, 7.93, 9.706], [4.96, 1.729, 0.843], [8.104, 2.148, 9.3], [5.03, 9.601, 0.845], [6.073, 4.532, 3.688], [7.708, 10.314, 5.8], [3.88, 7.614, 10.124], [7.724, 0.611, 0.471], [0.225, 4.812, 2.362], [1.159, 6.418, 0.045], [2.564, 10.916, 10.864], [10.294, 7.674, 1.859], [4.318, 9.599, 3.828], [2.113, 1.708, 8.041], [7.064, 9.991, 2.95], [2.172, 0.711, 4.99], [10.295, 3.475, 8.211], [10.482, 10.24, 0.593]], "O": [[6.021, 9.037, 10.44], [3.004, 6.449, 6.751], [3.512, 1.883, 4.815], [10.801, 6.506, 9.87], [1.1, 4.197, 3.753], [10.247, 6.216, 2.799], [2.32, 0.25, 9.112], [1.321, 4.902, 0.951], [7.912, 0.269, 2.215], [10.377, 9.447, 2.246], [7.036, 0.916, 5.716], [3.486, 9.417, 10.486], [9.619, 0.757, 0.441], [0.648, 2.368, 8.74], [4.458, 8.115, 8.505], [9.018, 7.737, 0.663], [3.728, 9.583, 2.149], [7.91, 7.876, 9.339], [5.82, 0.227, 0.614], [4.656, 8.156, 4.759], [0.943, 7.728, 1.177], [1.17, 10.663, 0.856], [9.182, 1.859, 7.852], [4.855, 10.727, 8.25], [6.838, 9.166, 6.788], [9.055, 4.296, 7.114], [0.535, 9.261, 4.764], [5.658, 10.686, 3.83], [2.374, 6.758, 9.786], [5.178, 2.126, 2.546], [3.242, 1.288, 0.672], [2.247, 7.846, 3.563], [10.32, 7.971, 7.902], [7.387, 5.523, 10.841], [10.358, 9.476, 10.064], [9.324, 2.752, 4.875], [4.9, 5.426, 8.795], [2.971, 10.143, 4.793], [6.445, 6.251, 3.689], [6.398, 3.412, 5.077], [9.358, 3.491, 9.802], [3.418, 2.85, 7.872], [8.665, 6.993, 5.601], [6.333, 8.776, 1.927], [0.551, 4.778, 7.642], [1.303, 0.659, 3.45], [0.654, 6.992, 5.967], [2.139, 9.003, 7.474], [10.051, 3.585, 1.764], [6.793, 2.999, 8.345], [7.833, 9.276, 4.35], [7.689, 0.315, 9.553], [9.348, 10.241, 6.352], [7.188, 4.023, 2.436], [4.298, 4.539, 3.694], [1.515, 1.072, 6.533], [5.988, 6.392, 6.628], [7.427, 2.321, 0.059], [4.816, 3.179, 10.878], [4.857, 7.066, 0.434]], "Sr": [[10.168, 5.07, 5.125], [10.739, 10.913, 8.135], [2.723, 4.191, 5.693], [2.847, 2.996, 2.525], [7.612, 5.661, 8.329], [9.911, 1.325, 3.151], [0.398, 2.499, 0.055], [4.112, 6.694, 2.66]], "Zr": [[8.232, 4.001, 0.841], [2.336, 8.175, 5.551], [6.697, 7.502, 5.171], [4.937, 3.49, 8.997], [1.446, 9.589, 2.832], [1.002, 6.649, 8.03], [8.057, 2.692, 6.278], [6.527, 9.825, 8.694], [10.042, 8.395, 5.894], [7.028, 7.455, 0.262], [5.446, 1.679, 4.41]]}}, "run_times": ["melt and quench on the learned potential PET-MAD-S 1.6 (with VASP's single points, to correct its pressure), 6 runs (99 to 101 atoms): 2,652 to 3,058 s each on 4 vCPUs (Intel Xeon).", "r²SCAN+rVV10 relaxation in VASP, 6 runs (99 to 101 atoms): 243 to 1,036 s each on 16 vCPUs (AMD EPYC, Intel Xeon).", "r²SCAN response to a field in VASP, 4 runs (99 to 101 atoms): 1,527 to 1,927 s each on 16 vCPUs (AMD EPYC, Intel Xeon).", "r²SCAN+rVV10 force constants in VASP, 4 runs (99 to 101 atoms): 309 to 661 s each on 16 vCPUs (AMD EPYC, Intel Xeon).", "r²SCAN+rVV10 elastic constants in VASP, 6 runs (99 to 101 atoms): 502 to 1,426 s each on 16 vCPUs (AMD EPYC, Intel Xeon).", "HSE06 levels in VASP, 4 runs (99 to 101 atoms): 171 to 237 s each on 16 vCPUs (AMD EPYC, Intel Xeon).", "r²SCAN optical spectrum in VASP, 4 runs (99 to 101 atoms): 476 to 729 s each on 16 vCPUs (AMD EPYC, Intel Xeon)."]}